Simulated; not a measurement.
{"formula": "LaMgNi4", "space_group": "F-43m", "property": "electric field gradients and quadrupole couplings", "method": {"name": "r²SCAN", "program": "our DFT code", "known_error": "In our tests on 74 crystals, none a known magnet or with a U, 83 quadrupole couplings lay typically 10% from the measured ones, but small ones can be far off, and in four salts with nearly degenerate d orbitals Fe's Mössbauer splittings were mostly 1.6 to 3 times too large."}, "notes": ["The gradients are for atoms at rest. Vzz is the tensor's principal value of largest size. A coupling is the size of eQVzz/h, for the isotope's tabulated quadrupole moment Q (Stone, IAEA, INDC(NDS)-0833, 2021).", "The gradient at Ni is less sure than the known error says. In our repeats of gradients over 0.3 × 10²¹ V/m² that passed our other checks, our DFT code's and VASP's sizes differed by over a quarter at 17 of 48 sites of Ni and 12 of 44 of Ir, against 4% of all others.", "The gradients are those of the magnetic state, whose order, uneven filling of the orbitals or slight distortion can give a site a gradient or an asymmetry that the structure's symmetry forbids. Where it makes a site's atoms differ, the largest is given. An NQR line leaves out the hyperfine field of that order, which would split it."], "caution": "The crystal's structure or ground state is in some doubt; see the notes after the results.", "structure": {"cell": {"a": 7.08}, "sites": [["La", "4a", 0, 0, 0], ["Mg", "4c", 0.25, 0.25, 0.25], ["Ni", "16e", 0.6231, 0.6231, 0.6231]], "relaxed_in": "r²SCAN", "starting_structure": "a calculated one from the Materials Project"}, "values": {"sites": {"La": {"Vzz_1e21_V_per_m2": 0.0}, "Mg": {"Vzz_1e21_V_per_m2": 0.0}, "Ni": {"Vzz_1e21_V_per_m2": -2.06, "asymmetry": 0.0, "Vzz_axis": "along ⟨111⟩", "isotope": "61Ni", "quadrupole_coupling_size_MHz": 8.07, "highest_NQR_line_MHz": 4.04}}}, "ground_state": {"method": "r²SCAN", "program": "our DFT code", "energy_above_hull_meV_per_atom": 0, "magnetic_order": "ferromagnetic", "kind_of_order_is_decided_in_this_method": false}, "notes_on_the_results": {"notes": ["By Löwdin's projections, Ni's d orbitals hold 8.89 electrons, and dxy + dx²−y² − (dxz + dyz)/2 − dz² is +0.14, with z along the axis of Vzz. These counts move charge from anions to cations, so they compare only between sites with like neighbours, and to about 0.03 electron. A positive imbalance makes Vzz more positive, but uneven p orbitals, which aren't counted, often outweigh it.", "The remaining notes are on the crystal's structure and ground state.", "The magnetic order is undecided, since the lowest states are too close to rank with confidence. DFT often gives a metal weak moments that the real one lacks, so this one's may not be real."]}, "run_times": {"this_property": ["Our DFT code, r²SCAN single point with electric field gradients, 2 runs (6 atoms, spin-polarised): 1.9 min (13×13×13 k-mesh) and 2.9 min (16×16×16 k-mesh) on 4 vCPUs (AMD EPYC).", "Our DFT code, r²SCAN single point (6 atoms, 1,024 k-points, spin-polarised): 28 s on 4 vCPUs (AMD EPYC).", "Together these used 21 vCPU-minutes."]}}